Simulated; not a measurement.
{"property": "adsorption energy", "adsorbate": "HfCl4", "adsorbate_name": "hafnium tetrachloride", "adsorbate_formula": "Cl4Hf", "surface": "α-quartz SiO₂(10-10) with 7.6 vicinal silanols per nm²", "series": ["Adsorption of the compounds MCl4 on α-quartz SiO₂(10-10) with 7.6 vicinal silanols per nm², changing the central atom M", "Adsorption of HfCl4 on hydroxylated SiO₂, changing its form and face"], "definition": "The energy of the slab with one adsorbate, less those of the relaxed clean slab and the free adsorbate, so that a negative one means binding. It has no zero-point, thermal or spin–orbit term.", "method": "Plane-wave PAW DFT, with a dipole correction and Gaussian smearing of 0.01 eV, extrapolated to none. r²SCAN+rVV10 relaxed the slabs at a cutoff of 570 eV with the Γ point. rev-vdW-DF2, RPBE-D3, HSE06-D3 and ωB97M-V are self-consistent single points on those structures, at 510 eV (570 for ωB97M-V). D3 is the dftd3 library's, with zero damping for RPBE and Becke–Johnson damping for HSE06. The free adsorbate is in a box, at Γ. The DFT code's cutoffs are the middle of a smooth edge, and its single points have its search for lower electronic states. The slab's runs have no spin, and that with the adsorbate was tested for a magnetic state.", "slab": "The slab was cut from the bulk crystal, with six planes of Si. Its lowest layers are held at the bulk's places, and their cut bonds are capped with OH. Its top was annealed with the learned potential PET-MAD-S 1.6, and r²SCAN+rVV10 then chose among several forms. Its cell has 30 Si, 70 O and 20 H, and one adsorbate on one side, which is 0.76 per nm².", "search": "The learned potential PET-MAD with D3 and another learned potential proposed poses from 208 starts and 48 further moves. DFT took a few steps in 10 trials, and went on to relax 4. The search was for the whole molecule, and didn't look for its reactions, whose products may lie much lower. Starts were put in contact, so a barrier may lie between the gas and a structure here.", "known_errors": "Against 14 measured energies of small molecules on hydroxylated silica, r²SCAN+rVV10 failed our check. It missed them by 0.51 eV on average (95% of their mean), mostly binding too strongly, and changes between like cases by 0.30 eV (326%). The other methods' errors in the energies were 83% in rev-vdW-DF2, 78% in RPBE-D3, 101% in HSE06-D3 and 93% in ωB97M-V. All but one of those cases set a powder against the best site of a small patch of glass, which has deep hollows and strained Si. They leave out additions across a Si–O bond, by a rule made after the first results. On quartz, the one crystal, r²SCAN+rVV10's error was 5%. None of those adsorbates had Cl or Hf. In 76 adsorptions of molecules on silicon and, less often, its oxide and nitride, mostly weak ones, the mean differences from our values corrected to CCSD(T) were 8% (0.05 eV) for r²SCAN+rVV10, 10% for rev-vdW-DF2, 12% for ωB97M-V, 15% for RPBE-D3 and 17% for HSE06-D3. In 70 random cases, two searches that were at least as thorough as this one differed by over 0.05 eV in five (by up to 1.2 eV, or about 50%), and in a sixth only one of them found a minimum with the molecule whole. So a lower structure is missed in a few per cent or more. In 25 cases, 1.3 to 2 times the area moved the energy by 0.02 eV on average (1%), and 0.19 at most. In 27 cases on nine crystalline faces, a slab half as thick again moved it by 0.01 eV on average (1%) and 0.08 at most, but on rutile TiO₂(110) the thickness moved it by up to 0.3 eV (12%).", "adsorption_energy_eV": {"r²SCAN+rVV10": -1.02, "rev-vdW-DF2": -0.79, "RPBE-D3": -0.7, "HSE06-D3": -1.08, "ωB97M-V": -1.06}, "agreement": "The 5 functionals agree on the sign. They span 0.38 eV, or 37% of r²SCAN+rVV10's value.", "log10_of_the_desorption_rate_per_s": {"about": "Only an estimate, which takes the binding energy for the barrier. Its prefactor of 1e16 per second is assumed, and could be off by two or three powers of ten. Each 0.1 eV of error in the energy is about another, and r²SCAN+rVV10 mostly binds too strongly, so the true rate is probably higher, and may lie outside the range. A reaction may come first.", "150 °C": {"r²SCAN+rVV10": 4, "range_over_the_functionals": [3, 8]}, "300 °C": {"r²SCAN+rVV10": 7, "range_over_the_functionals": [7, 10]}}, "in_r²SCAN+rVV10": {"geometry": {"about": "A bond here is a distance within 0.4 Å of the sum of two covalent radii, or 0.3 Å with H.", "binding": "Its Hf is bonded to 1 O of the surface. It accepts 1 hydrogen bond.", "bonds_to_the_surface": {"adsorbate Hf (which had bonds to 4 Cl) to surface O (which had bonds to 1 H and 1 Si)": {"ang": [2.29], "bond_index_ICOBI": [0.32]}}, "hydrogen_bonds_ang": [{"surface O–H···Cl": 2.14}], "height_of_its_lowest_Cl_over_the_outermost_O_ang": 1.95, "its_most_changed_bonds_free_and_adsorbed_ang": {"Hf–Cl": [[2.3, 2.386], [2.3, 2.344], [2.3, 2.316], [2.3, 2.316]]}, "largest_move_in_the_slab_but_for_H_ang": {"O": 0.3}, "shortest_distance_to_its_periodic_images_ang": 7.19}, "parts_of_the_energy_eV": {"straining_the_slab": 0.3, "straining_the_adsorbate": 0.47, "joining_the_two_in_those_shapes": -1.79}, "rVV10's_term_within_the_whole_eV": -0.39, "bader_charges_e": {"net_on_the_adsorbate's_atoms": 0.0, "at_its_closest_bonds_before_and_after": {"adsorbate Hf (which had bonds to 4 Cl)": [2.39, 2.47], "surface O (which had bonds to 1 H and 1 Si)": [-1.49, -1.51]}}, "dipole_of_the_free_adsorbate_debye": 0.01, "shift_of_the_vacuum_level_on_adsorption_eV": 0.58, "vibrations": {"about": "Harmonic and unscaled. The slab is fixed but for atoms bonded to the adsorbate (unless 6.5 or more times as heavy as their partner), so some modes are partly the slab's. The zero-point change is with all of it fixed. The adsorbed list has only modes with over 12% of their kinetic energy on the adsorbate, so it may lack the Hf–O stretching against the surface, in which mostly the slab's lighter atom moves. Modes against the surface are rough, and those under 100 cm⁻¹ aren't listed.", "free_per_cm": [398, 396, 396, 383, 103, 103, 103, 103, 103], "adsorbed_per_cm": [381, 377, 360, 328, 156, 145, 136, 107, 102], "change_of_zero_point_energy_on_adsorption_eV": 0.02}, "other_relaxed_structures": [{"binding": "Its Hf is bonded to 1 O of the surface. It accepts 2 hydrogen bonds.", "closest_bonds": ["adsorbate Hf (which had bonds to 4 Cl) to surface O (which had bonds to 1 H and 1 Si), 2.19 Å"], "energy_from_the_same_zero_eV": -0.96}, {"binding": "No atom of it is within bonding distance of the surface, and it has no ordinary hydrogen bond.", "energy_from_the_same_zero_eV": -0.41}], "structure": {"about": "In Å, from the slab's nearest atom, with z along the outward normal.", "cell_ang": [[11.121, 0.0, 0.0], [0.937, 11.766, 0.0], [0.0, 0.0, 30.0]], "adsorbate": ["Hf -3.10 -0.69 1.93", "Cl -2.87 -0.99 4.21", "Cl -5.06 0.55 1.90", "Cl -1.12 0.62 1.71", "Cl -3.44 -2.96 1.42"], "nearest_atoms_of_the_slab": ["H 0.00 0.00 0.00", "O -3.08 -0.47 -0.36", "H -3.05 -4.94 -0.28", "H -3.33 0.49 -0.54", "H -4.67 2.09 -0.35", "O 0.49 -0.38 -0.75", "H -5.76 -4.29 -0.32", "O -3.81 1.95 -0.77", "O -2.19 -5.11 -0.69", "O -1.88 -2.56 -1.43", "O -7.12 1.86 -0.34", "O -5.37 -5.19 -0.32", "Si -2.92 -1.38 -1.73", "O -6.08 -0.20 -1.51", "O -6.45 -2.71 -0.70", "O -4.34 -2.03 -2.12"]}}, "orbital_levels_from_the_vacuum_eV": {"about": "A thin slab's edges differ from a thick crystal's, and may be those of either face. An empty level within 1.2 eV of the vacuum is left out.", "r²SCAN+rVV10": {"clean_slab_over_the_whole_zone": {"highest_filled": -8.49, "lowest_empty": -2.05}, "free_adsorbate": {"highest_filled": -8.66, "lowest_empty": -2.77}, "with_the_adsorbate_on_the_mesh": {"highest_filled": -8.39, "lowest_empty": -3.14, "shares_of_those_on_the_adsorbate": [0.96, 0.91]}}, "HSE06": {"clean_slab_over_the_whole_zone": {"highest_filled": -9.4, "lowest_empty": -1.85}, "free_adsorbate": {"highest_filled": -9.29, "lowest_empty": -2.47}, "with_the_adsorbate_on_the_mesh": {"highest_filled": -9.01, "lowest_empty": -2.79, "shares_of_those_on_the_adsorbate": [0.96, 0.91]}}}, "runs_below": "They are those on the slab with its adsorbate, and any that ran out of memory. The references' had like inputs, and are left out with their warnings. The first steps were stopped after six on purpose, which the DFT code can call a failure.", "run_times": ["relaxations with a learned potential, and not DFT (125 atoms): 30 s on one shared H100.", "search for poses with the learned potential PET-MAD-S 1.6.0 and D3 (125 atoms): 1,110 s on 16 vCPUs (AMD EPYC).", "r²SCAN+rVV10 first steps from several poses in the DFT code, 3 runs (125 atoms): 136 to 326 s each on 8 vCPUs (AMD EPYC).", "r²SCAN+rVV10 relaxation, 3 runs (125 atoms): 28 to 141 s each on 8 vCPUs (AMD EPYC).", "r²SCAN+rVV10 forces at displaced structures, for vibrations, in the DFT code (125 atoms): 834 s on 8 vCPUs (AMD EPYC).", "r²SCAN+rVV10 single point, 3 runs (125 atoms): 118 to 323 s each on 8 vCPUs (AMD EPYC).", "rev-vdW-DF2 and RPBE single points (125 atoms): 48 s on 8 vCPUs (AMD EPYC).", "HSE06 single point (125 atoms): 17 s on one H200.", "ωB97M-V single point (125 atoms): 19 s on one H200."]}